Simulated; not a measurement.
{"formula": "LiCaHg", "space_group": "Cmcm", "property": "plasma frequency and Fermi velocity", "method": {"name": "r²SCAN", "program": "The DFT code and BoltzTraP2 26.3.1", "known_error": "In our tests on 28 metals, its plasma frequencies missed the measured ones by 13% in the median and were mostly too high, most of all in the magnets Fe and FeSn, at 1.7 and 2.6 times the measured."}, "notes": ["BoltzTraP2 interpolated the bands from 4404 irreducible k-points. The sums over the Fermi surface are at 300 K, without spin–orbit coupling. The plasma frequency is Drude's, unscreened. All electrons are taken to have one mean free path λ, which isn't calculated. Correlations that make electrons heavier are left out."], "structure": {"cell": {"a": 4.488, "b": 11.057, "c": 5.965}, "sites": [["Li", "4a", 0, 0, 0], ["Ca", "4c", 0, 0.2991, 0.25], ["Hg", "4c", 0, 0.5913, 0.25]], "relaxed_in": "r²SCAN", "starting_structure": "a calculated one from the Open Quantum Materials Database"}, "values": {"plasma_frequency_eV": 3.8, "rms_fermi_velocity_1e5_m_per_s": 4.8, "resistivity_times_mean_free_path_1e-16_ohm_m2": 19.7, "lowest_plasma_frequency_eV": 2.64, "highest_plasma_frequency_eV": 5.0, "resistivity_times_mean_free_path_along_best_axis_1e-16_ohm_m2": 12.6, "resistivity_times_mean_free_path_along_worst_axis_1e-16_ohm_m2": 29.2}, "ground_state": {"method": "r²SCAN", "program": "dft", "energy_above_hull_meV_per_atom": 0, "magnetic_order": "none"}, "notes_on_the_results": {"notes": ["The plasma frequency is 5.00 eV along a, 3.36 along c and 2.64 along b, with a root mean square of 3.80. On their own k-mesh, these sums have 0.59 states per eV and atom at the Fermi level.", "The resistivity times λ is 12.6 × 10⁻¹⁶ Ω m² along a, 25.8 along c and 29.2 along b, with a harmonic mean of 19.7."]}, "run_times": {"this_property": ["r²SCAN single point with band energies (6 atoms, 320 k-points, bands at 120 k-points): 11 s on 4 vCPUs (AMD EPYC).", "r²SCAN single point with band energies, 9 runs (6 atoms, 320 k-points): from 4 s (bands at 261 k-points) to 16 s (bands at 1,616 k-points) on 16 vCPUs, summing to 78 s.", "BoltzTraP2, band interpolation and Boltzmann transport, 4 runs (6 atoms, 5 bands): from 6 s (120 irreducible k-points) to 31 s (1,616 irreducible k-points) on 4 vCPUs (AMD EPYC), summing to 51 s.", "BoltzTraP2, band interpolation and Boltzmann transport (6 atoms, 5 bands, 4,404 irreducible k-points): 61 s on 32 vCPUs (AMD EPYC).", "Together these used 57 vCPU-minutes."]}}